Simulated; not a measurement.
{"film": "amorphous In–Zn oxide (In:Zn = 2:1)", "defect": "one added H", "method": "Plane-wave PAW DFT in VASP 6.6.1, with the potentials In_d, Ga_d_GW, Zn, O and H, at 450 eV, in a periodic amorphous cell of about 72 metal atoms, made self-consistent at the one k-point (¼, ¼, ¼). Each run begins with a rough one in PBEsol, which in a charged cell gives a BRMIX warning, as it starts from neutral atoms. Every run is a single point at a structure that r²SCAN relaxed in our DFT code, in a cell that a learned potential had quenched. A defect's structure is a minimum from a search about one site. It needn't be the lowest there, nor its charge the stable one. The cell has one defect for about 100 O, and a uniform background cancels any charge. Its O are matched to the perfect film's by the least movement, which also names any vacant site, and a distance from the defect is from the nearest of that site and its H. r²SCAN and LAK are meta-GGAs, and HSE06 is a screened hybrid. A shift is a core electron's binding energy, as XPS sees it, less its element's mean in the perfect cell. An initial-state shift has no hole, and is that of the depth of r²SCAN's 1s level, for the metals too. A shift with the hole comes from the cost in total energy of taking an electron from one atom's O 1s, In 3d, Ga 2p or Zn 2p shell and out of the cell, while the valence electrons relax, without spin, and the atoms and the other core electrons are held. That cost less the 1s level's depth is set against its mean over eight O, or two atoms of that metal, drawn at random from the perfect cell, and the difference is added to the initial-state shift. A defect's cell is aligned with the perfect one on the levels of the half of the atoms that lie furthest from the defect. The atoms described are any hydroxyl's O, the nearest metal to any H on metal and, where electrons are trapped, the nearby metal or pair of metals whose spheres gain most s electrons in r²SCAN. Beside an H, those must also match the metals that hold the electrons in our DFT code. If that leaves no O or no metal, the most changed one is added, which is that within 4 Å whose 1s level the defect moves most, up or down. In, Ga and Zn count as bonded to O within 2.65, 2.35 and 2.5 Å, and to H within 2.45, 2.2 and 2.25, and H to O within 1.3.", "film's_making": "The film is modelled by 8 cubic, periodic and stoichiometric cells of 168 atoms, with no surface and no hydrogen of their own. A learned potential cooled each from a melt, at 30 K/ps from 1,900 to 700 K, at no pressure. Most compositions were cooled more slowly, but those like this one then tend to crystallise. r²SCAN relaxed the cells to zero pressure, though a cube keeps a shear stress of about 1 GPa, and aged them: it put a vacancy (neutral, and +2) or a proton at each O, or a hydride beside each metal atom, relaxed, undid that and relaxed again, and kept any form that was over 0.04 eV lower with no O–O or metal–metal bond. A wider search can still find lower ones. A sputtered or ALD film isn't made so, and its structure may differ.", "known_errors": "An initial-state shift can have the wrong sign beside a defect: in our first 450 or so defects, r²SCAN's hole added 0.4 to 1.0 eV at a hydroxyl, and took 0.3 to 1.0 eV from a metal with trapped electrons, 0.2 ± 0.1 from a hydride's metal and 0.1 ± 0.2 from an O beside a vacancy. Beside a charged defect that was alone, with no free carriers, the shifts would be roughly 0.2 eV higher for each positive charge and lower for each negative one, which can be 100% of them, and that isn't added. The few drawn atoms leave the zero of the shifts with a hole unsure by about 0.04 eV, or 8% of a shift of 0.5 eV. In five defects' cells, a cutoff of 600 eV or four k-points moved r²SCAN's shifts by at most 0.01 eV, or 2% of their mean size. Between gases, such shifts were within about 5% of those of PySCF with all electrons, though each metal had only two or three gases. No larger cell was tried, and no second code has repeated a film.", "lab_check": "Against hydroxyls' measured O 1s shifts in eight crystalline hydroxides and oxyhydroxides, r²SCAN's were 14% (0.16 eV) off on average, mostly too small, which passes our bar of 25%. LAK's and HSE06's were 12% off. In amorphous InGaZnO₄, ZnGa₂O₄ and ZnAl₂O₄, seven separations of O 1s from a metal's line, less the same in that metal's own oxide, were 92% (0.23 eV) off in r²SCAN, which misses that bar, though the sources themselves scatter by 0.1 to 0.3 eV. The shifts of metal–metal bonds in GaSe and InSe had the right sign and were 33% too small, but are too few for a test. No shift at a vacancy or a hydride was checked.", "series": "XPS shifts: added H atoms in amorphous In–Zn oxide (In:Zn = 2:1)", "cell": {"name": "cell 2, site 166, from a later search", "atoms_with_no_defect": "In48 Zn24 O96", "side_Å": 13.0, "film's_density_g/cm³": 6.48}, "charge": "+1", "hydrogen_is": "a hydroxyl", "atoms_within_4_Å_of_the_defect_or_described_below,_by_their_numbers_in_this_cell,_xyz_in_Å": "H 168: 0.00 0.00 0.00; O 112: 0.88 -0.47 0.03; O 78: -1.17 1.20 -0.19; Zn 54: -0.74 1.16 -2.08; In 23: 1.22 -1.27 -1.88; O 103: -0.72 -0.75 -2.44; In 35: 1.15 -1.74 1.66; O 141: -0.75 -2.61 1.31; In 25: -0.21 3.04 0.30; Zn 68: -2.01 -1.40 1.91; Zn 65: 1.90 1.71 1.92; O 158: 2.19 0.69 -2.24; O 166: 2.25 -0.06 2.51; O 97: -2.70 0.29 2.07; O 149: 2.04 2.80 0.31; In 14: -3.23 1.48 0.30; O 105: 0.25 2.60 2.47; O 142: 0.22 3.06 -1.94; In 37: -1.70 1.92 3.00", "about_this_form": ["The film doesn't go back once this defect is undone, so its changes include a lasting rearrangement."], "atoms": [{"line": "O 1s of atom 112", "is": "a hydroxyl's O", "neighbours_(and_how_many_O_each_metal_has)": "In at 2.08 Å (5 O), In at 2.10 Å (5 O); H at 0.997 Å", "from_the_defect_Å": 1.0, "in_the_perfect_film": "Zn at 2.07 Å (4 O), Zn at 2.07 Å (4 O), In at 2.10 Å (5 O), In at 2.11 Å (6 O)", "moved_from_there_Å": 0.25, "initial-state_shift_in_r²SCAN_eV": 0.32, "of_which_the_change_from_the_perfect_film_eV": 0.5, "shift_with_the_hole_eV": {"r²SCAN": 1.04, "LAK": 1.16, "HSE06": 1.07}}, {"line": "Zn 2p of atom 68", "is": "the most changed metal within 4 Å", "neighbours": "O at 1.83, 1.85 and 2.01 Å; nearest metal In at 2.82 Å", "from_the_defect_Å": 3.11, "in_the_perfect_film": "O at 1.93, 1.96, 2.07 and 2.13 Å; nearest metal Zn at 2.91 Å", "moved_from_there_Å": 2.11, "initial-state_shift_in_r²SCAN_eV": 0.93, "of_which_the_change_from_the_perfect_film_eV": 0.67, "shift_with_the_hole_eV": {"r²SCAN": 0.73, "LAK": 0.74, "HSE06": 0.77}}], "other_atoms_within_4_Å": {"columns": "the atom (and its neighbours), its distance from the defect in Å, its initial-state shift in r²SCAN, and the change in that from the perfect film, in eV", "rows": ["O 78 (In2Zn, was In2Zn2) 1.69 -0.36 -0.43", "Zn 54 (4 O) 2.50 -0.10 -0.44", "In 23 (5 O, was 6 O) 2.57 -0.02 -0.12", "O 103 (In2Zn, was In2Zn2) 2.65 -0.47 -0.62", "In 35 (5 O) 2.66 -0.09 0.03", "O 141 (In2Zn) 3.02 -0.17 0.01", "In 25 (6 O) 3.06 -0.16 -0.12", "Zn 65 (4 O) 3.20 -0.15 -0.31", "O 158 (In4) 3.21 0.13 -0.07", "O 166 (In3Zn) 3.38 -0.15 0.05", "O 97 (In3Zn) 3.42 0.55 0.68", "O 149 (In2Zn2) 3.48 -0.14 -0.21", "In 14 (5 O) 3.57 0.22 -0.07", "O 105 (In3Zn) 3.60 -0.16 0.09", "O 142 (In2Zn2) 3.63 0.05 -0.16", "In 37 (5 O) 3.95 0.23 0.33"]}, "initial-state_shifts_in_r²SCAN_of_the_cell's_95_O_other_than_a_hydroxyl's": {"mean_change_from_the_perfect_film_of_the_9_within_4_Å_eV": -0.07, "greatest_eV": {"here": 0.66, "at_the_same_sites_in_the_perfect_film": 0.72}, "number_over_+0.8_eV": {"here": 0, "at_the_same_sites_in_the_perfect_film": 0}}, "rough_addition_to_the_shifts_beside_the_defect_if_it_were_alone,_with_no_background_or_free_carriers,_as_a_point_charge_in_the_film's_calculated_static_permittivity_eV": 0.18, "mean_seconds_for_one_hole_on_16_vCPUs,_with_the_last_two_starting_from_r²SCAN's_orbitals": {"the start in PBEsol": 242, "r²SCAN": 435, "LAK": 490, "HSE06": 2236}, "run_times": ["r²SCAN ground state, with core levels and field gradients, in VASP, 2 runs (168 to 169 atoms): 731 to 858 s each on 16 vCPUs (AMD EPYC).", "single points with a core hole in r²SCAN, then LAK, then HSE06, in VASP, 2 runs (169 atoms): 2,820 to 3,991 s each on 16 vCPUs (AMD EPYC, Intel Xeon).", "LAK ground state, with core levels and field gradients, in VASP (169 atoms): 671 s on 16 vCPUs (Intel Xeon).", "HSE06 ground state, with core levels and field gradients, in VASP (169 atoms): 2,640 s on 16 vCPUs (AMD EPYC)."]}